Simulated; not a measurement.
{"formula": "C10H14Cl2N8O3", "space_group": "P-1", "property": "band gap", "method": {"name": "HSE06, without phonons or spin–orbit coupling, but for the values that name the coupling", "program": "dft", "known_error": "In our tests on crystals of molecules or rare-gas atoms, HSE06's gap was 2 to 4.6 eV narrower than our G₀W₀'s and 3.8 narrower than one measured band gap, though 0.3 above one edge of absorption."}, "notes": ["HSE06's band edges were sought on its k-mesh, at points where the ground state's bands lie at or near their edges, and where its own levels pointed to a narrower gap. So a place that symmetry doesn't fix is usually taken from those bands, and is only rough.", "Coordinates of k are in the reciprocal axes of the conventional cell."], "structure": {"cell": {"a": 8.275, "b": 9.205, "c": 10.725, "alpha": 72.08, "beta": 77.09, "gamma": 75.26}, "sites": [["C", "2i", 0.0137, 0.2047, 0.4522], ["C", "2i", 0.1317, 0.7963, 0.9591], ["C", "2i", 0.1335, 0.4382, 0.3593], ["C", "2i", 0.1664, 0.9346, 0.8794], ["C", "2i", 0.1766, 0.2784, 0.5811], ["C", "2i", 0.2338, 0.8201, 0.1413], ["C", "2i", 0.2408, 0.0246, 0.9307], ["C", "2i", 0.4278, 0.2796, 0.1099], ["C", "2i", 0.4326, 0.0834, 0.3014], ["C", "2i", 0.4793, 0.6992, 0.717], ["H", "2i", 0.0379, 0.7523, 0.6401], ["H", "2i", 0.0882, 0.8095, 0.4633], ["H", "2i", 0.0997, 0.0922, 0.4548], ["H", "2i", 0.077, 0.268, 0.6673], ["H", "2i", 0.1331, 0.6328, 0.1465], ["H", "2i", 0.1396, 0.9775, 0.7791], ["H", "2i", 0.2057, 0.5116, 0.3792], ["H", "2i", 0.2404, 0.3695, 0.5782], ["H", "2i", 0.2685, 0.1684, 0.5918], ["H", "2i", 0.3196, 0.0228, 0.1031], ["H", "2i", 0.3527, 0.2752, 0.9431], ["H", "2i", 0.3626, 0.8773, 0.3319], ["H", "2i", 0.4312, 0.4422, 0.933], ["H", "2i", 0.4368, 0.9017, 0.4663], ["O", "2i", 0.0838, 0.4714, 0.251], ["O", "2i", 0.2587, 0.7698, 0.2572], ["O", "2i", 0.2764, 0.1525, 0.8688], ["N", "2i", 0.1054, 0.3155, 0.4605], ["N", "2i", 0.164, 0.7392, 0.0855], ["N", "2i", 0.2712, 0.9581, 0.0607], ["N", "2i", 0.3939, 0.1388, 0.1785], ["N", "2i", 0.4038, 0.9443, 0.3735], ["N", "2i", 0.3992, 0.3377, 0.9861], ["N", "2i", 0.5004, 0.8372, 0.6406], ["N", "2i", 0.4922, 0.3678, 0.1612], ["Cl", "2i", 0.0425, 0.6829, 0.9057], ["Cl", "2i", 0.4048, 0.5882, 0.6444]], "relaxed_in": "r²SCAN+rVV10", "starting_structure": "a measured one from the Crystallography Open Database"}, "values": {"band_gap_eV": 4.67, "gap_type": "indirect, but nearly direct", "valence_top_at": "near k = (0.43, 0.25, −0.18)", "conduction_bottom_at": "zone-boundary point k = (0.5, 0, 0.5)", "least_direct_gap_eV": 4.69, "least_direct_gap_at": "zone-boundary point k = (0.5, 0, 0)", "band_gap_with_spin_orbit_eV": 4.67}, "ground_state": {"method": "r²SCAN+rVV10", "program": "dft", "energy_above_hull_meV_per_atom": 181, "band_gap_eV": 3.73, "magnetic_order": "none"}, "notes_on_the_results": {"notes": ["At their nearest, the two edges' k-points lie 0.25 Å⁻¹ apart.", "Spin–orbit coupling doesn't change the gap in r²SCAN on this structure, and so is taken not to change HSE06's.", "The remaining notes are on the crystal's structure and ground state.", "Its volume ends 6% smaller than in the measured structure from which it began. The calculation leaves out thermal and zero-point expansion."]}, "run_times": {"this_property": ["HSE06 single point with band energies (74 atoms, 8 k-points, bands at 5 k-points): 76 s on 32 vCPUs (Intel Xeon).", "r²SCAN single point, 2 runs (74 atoms): 18 s (18 k-points) and 20 s (60 k-points) on 16 vCPUs.", "r²SCAN single point with band energies, 3 runs (74 atoms, 18 k-points): from 10 s (bands at 15 k-points) to 71 s (bands at 47 k-points) on 16 vCPUs, summing to 1.7 min.", "r²SCAN+SOC single point with band energies (74 atoms, 18 k-points, with a search for the band edges over many further k-points): 31 s on 16 vCPUs (AMD EPYC).", "Together these used 87 vCPU-minutes.", "Of these, the runs added for a study of the band edges with spin–orbit coupling (methods run: r²SCAN, r²SCAN+SOC) used 46 vCPU-minutes.", "A calculation may also rest on runs that weren't added for it."]}}